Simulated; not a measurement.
{"formula": "GdNiSb2", "space_group": "P4/nmm", "property": "altermagnetism and spin splitting", "method": {"name": "r²SCAN", "program": "dft", "known_error": "Its classing of a given order agreed with a second analysis for all 137 antiferromagnets in our tests, so it is as sure as the calculated order and structure."}, "notes": ["The values leave out spin–orbit coupling.", "The remaining notes are on the crystal's structure and ground state.", "r²SCAN can choose the wrong magnetic order in a metal."], "values": {"is_altermagnet": false, "largest_spin_moment_within_a_sphere_μB": 7.1}, "structure": {"origin_choice": 2, "cell": {"a": 4.348, "c": 9.557}, "sites": [["Gd", "2c", 0.25, 0.25, 0.2396], ["Ni", "2a", 0.75, 0.25, 0], ["Sb", "2b", 0.75, 0.25, 0.5], ["Sb", "2c", 0.25, 0.25, 0.8646]], "relaxed_in": "r²SCAN", "starting_structure": "a calculated one from the Open Quantum Materials Database"}, "ground_state": {"method": "r²SCAN", "program": "dft", "energy_above_hull_meV_per_atom": 54, "magnetic_order": "antiferromagnetic"}, "notes_on_the_results": {"notes": ["In the calculated order, spins are parallel out to 4.35 Å, and opposed in all of the Gd–Gd pairs at 5.52 Å and in all at 5.85 Å. The real crystal's pattern can be another.", "It isn't an altermagnet, since an inversion takes one spin's atoms to the other's, which makes the two spins' bands the same at every k-point. None of the orders that were searched is one."]}}